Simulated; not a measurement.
{"formula": "Pt2NiGe", "space_group": "Fmmm", "property": "shifts of the vibrations at Γ with pressure", "method": {"name": "harmonic modes at Γ, from force constants by perturbation theory in r²SCAN, in cells with 2% less and more volume, with the shape and atoms relaxed", "program": "The DFT code, with our own scripts for the modes and their slopes", "known_error": "In our only test on a metal, Sb, the slope was nearly twice the measured one, while in 14 insulators without moments, half of 62 measured slopes, all under 10 cm⁻¹ per GPa, were met within 0.4."}, "notes": ["A Grüneisen parameter is −d ln ν/d ln V, and a slope is that times the frequency over the bulk modulus, both at zero pressure and 0 K.", "Under 50 cm⁻¹ neither a Grüneisen parameter nor a slope counts as a value, since a small error in the forces can change them much.", "In our tests, two codes' Grüneisen parameters differed by up to 0.15 for lines above 170 cm⁻¹, and mostly by up to 0.4 for those from 90 to 150, and none under 90 was compared. For a line near 90 cm⁻¹ that pressure softens fast, they were −5.9 and −4.4.", "In our tests on 20 non-magnetic metals in r²SCAN, 1.5 times the k-points along each axis changed the highest line's Grüneisen parameter by 3% or less in 18, and by 10 and 14% in the other two.", "The k-points can move a metal's low modes far: in our tests a denser mesh raised one by half in one metal, and made a large imaginary one real in another.", "The values leave out spin–orbit coupling."], "caution": "Some of these results are doubtful; see the notes after them.", "values": {"highest_mode_slope_cm-1_per_GPa": 2.1, "highest_mode_gruneisen_parameter": 1.77, "least_gruneisen_parameter_of_modes_from_50_cm-1": 1.5, "modes": [{"frequency_cm-1": 42, "symmetry": "B2g", "allowed_in": "Raman", "gruneisen_parameter": null, "slope_cm-1_per_GPa": null, "kinetic_energy_and_motion": "Pt 99%"}, {"frequency_cm-1": 65, "symmetry": "B3g", "allowed_in": "Raman", "gruneisen_parameter": 2.1, "slope_cm-1_per_GPa": 0.7, "kinetic_energy_and_motion": "Pt 81%, Ni 19%"}, {"frequency_cm-1": 75, "symmetry": "B3u", "allowed_in": "infrared", "gruneisen_parameter": 3.9, "slope_cm-1_per_GPa": 1.4, "kinetic_energy_and_motion": "Pt 100%"}, {"frequency_cm-1": 77, "symmetry": "B1g", "allowed_in": "Raman", "gruneisen_parameter": 2.7, "slope_cm-1_per_GPa": 1.0, "kinetic_energy_and_motion": "Pt 100%"}, {"frequency_cm-1": 91, "symmetry": "B3g", "allowed_in": "Raman", "gruneisen_parameter": 4.1, "slope_cm-1_per_GPa": 1.7, "kinetic_energy_and_motion": "Ge 70%, Ni 21%"}, {"frequency_cm-1": 102, "symmetry": "B2g", "allowed_in": "Raman", "gruneisen_parameter": 2.7, "slope_cm-1_per_GPa": 1.3, "kinetic_energy_and_motion": "Ge 66%, Pt 34%"}, {"frequency_cm-1": 102, "symmetry": "Ag", "allowed_in": "Raman", "gruneisen_parameter": 1.5, "slope_cm-1_per_GPa": 0.7, "kinetic_energy_and_motion": "Pt 74%, Ni 26%"}, {"frequency_cm-1": 108, "symmetry": "B2u", "allowed_in": "infrared", "gruneisen_parameter": 4.8, "slope_cm-1_per_GPa": 2.4, "kinetic_energy_and_motion": "Ge 56%, Pt 26%, Ni 18%; stretches Pt–Ge"}, {"frequency_cm-1": 125, "symmetry": "B3u", "allowed_in": "infrared", "gruneisen_parameter": 3.3, "slope_cm-1_per_GPa": 2.0, "kinetic_energy_and_motion": "Ge 77%, Ni 19%; stretches Pt–Ge"}, {"frequency_cm-1": 125, "symmetry": "Ag", "allowed_in": "Raman", "gruneisen_parameter": 1.8, "slope_cm-1_per_GPa": 1.1, "kinetic_energy_and_motion": "Ge 52%, Ni 35%"}, {"frequency_cm-1": 134, "symmetry": "B1g", "allowed_in": "Raman", "gruneisen_parameter": 1.8, "slope_cm-1_per_GPa": 1.1, "kinetic_energy_and_motion": "Pt 68%, Ni 32%"}, {"frequency_cm-1": 136, "symmetry": "B1u", "allowed_in": "infrared", "gruneisen_parameter": 2.4, "slope_cm-1_per_GPa": 1.5, "kinetic_energy_and_motion": "Ge 45%, Pt 44%"}, {"frequency_cm-1": 147, "symmetry": "B2u", "allowed_in": "infrared", "gruneisen_parameter": 2.0, "slope_cm-1_per_GPa": 1.4, "kinetic_energy_and_motion": "Pt 70%, Ni 25%"}, {"frequency_cm-1": 158, "symmetry": "B1u", "allowed_in": "infrared", "gruneisen_parameter": 1.7, "slope_cm-1_per_GPa": 1.3, "kinetic_energy_and_motion": "Pt 65%, Ni 33%"}, {"frequency_cm-1": 200, "symmetry": "B2g", "allowed_in": "Raman", "gruneisen_parameter": 2.29, "slope_cm-1_per_GPa": 2.2, "kinetic_energy_and_motion": "Pt 67%, Ge 33%; stretches Pt–Ge"}, {"frequency_cm-1": 201, "symmetry": "B3u", "allowed_in": "infrared", "gruneisen_parameter": 3.26, "slope_cm-1_per_GPa": 3.1, "kinetic_energy_and_motion": "Ni 70%, Pt 21%"}, {"frequency_cm-1": 206, "symmetry": "B2u", "allowed_in": "infrared", "gruneisen_parameter": 3.04, "slope_cm-1_per_GPa": 3.0, "kinetic_energy_and_motion": "Ni 45%, Pt 30%, Ge 25%"}, {"frequency_cm-1": 209, "symmetry": "B1g", "allowed_in": "Raman", "gruneisen_parameter": 3.39, "slope_cm-1_per_GPa": 3.4, "kinetic_energy_and_motion": "Ni 68%, Pt 32%"}, {"frequency_cm-1": 224, "symmetry": "B3g", "allowed_in": "Raman", "gruneisen_parameter": 2.79, "slope_cm-1_per_GPa": 3.0, "kinetic_energy_and_motion": "Ni 60%, Ge 29%; stretches Ni–Ge and Pt–Ge"}, {"frequency_cm-1": 241, "symmetry": "B1u", "allowed_in": "infrared", "gruneisen_parameter": 1.74, "slope_cm-1_per_GPa": 2.0, "kinetic_energy_and_motion": "Ni 45%, Ge 39%, Pt 16%; stretches Pt–Ge and Ni–Ge"}, {"frequency_cm-1": 246, "symmetry": "Ag", "allowed_in": "Raman", "gruneisen_parameter": 1.77, "slope_cm-1_per_GPa": 2.1, "kinetic_energy_and_motion": "Ge 48%, Ni 39%; stretches Pt–Ge and Ni–Ge"}], "bulk_modulus_GPa": 211, "percent_change_of_axes_for_1_percent_of_volume": {"a": 0.5, "b": 0.17, "c": 0.33}}, "structure": {"cell": {"a": 7.366, "b": 7.679, "c": 7.848}, "sites": [["Pt", "8f", 0.25, 0.25, 0.25], ["Pt", "8g", 0.1964, 0, 0], ["Ni", "8h", 0, 0.3025, 0], ["Ge", "8i", 0, 0, 0.2661]], "relaxed_in": "r²SCAN", "starting_structure": "a calculated one from the Materials Project"}, "ground_state": {"method": "r²SCAN", "program": "dft", "energy_above_hull_meV_per_atom": 16, "magnetic_order": "none"}, "notes_on_the_results": {"notes": ["If it's really a metal, free electrons largely hide the infrared lines.", "A separate calculation of its harmonic spectrum, by frozen waves, found no imaginary mode at its own wavevectors."]}, "run_times": {"this_property": ["r²SCAN relaxation in a fixed cell, 6 runs (8 atoms, 800 k-points): from 11 s (2 steps) to 19 s (4 steps) on 16 vCPUs (AMD EPYC), summing to 90 s.", "r²SCAN DFPT Γ-point phonons with their ground state, 3 runs (8 atoms, 800 k-points): 11 to 14 min each on 16 vCPUs (AMD EPYC), summing to 37 min.", "Together these used 10 vCPU-hours."]}}